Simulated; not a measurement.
{"formula": "La2(SeO3)3", "space_group": "Pnma", "property": "point defect", "of": {"defect": "Hf on La's site"}, "method": {"name": "r²SCAN supercell at one k-point, searched from several starting structures in PBEsol, corrected for its size, and set against HSE06's band edges", "program": "VASP 6.6.1, with our DFT code for the band edges and the permittivity, and pydefect 0.10.1 for the correction"}, "notes": ["Charges from +2 to −3 were calculated, in a supercell of 112 atoms whose images lie 11.1 Å apart. There, at one mean-value k-point, away from Γ, VASP relaxed 24 defect structures with PBEsol, and then, with r²SCAN, the best at each charge that the defect held. A relaxation stops, often at its first step in the second functional, once it is predicted to gain under 4 meV more in the first or 8 meV in the second, and that gain is counted. One that runs out of steps may have up to 50 meV left. The size correction (after Kumagai and Oba) uses a static permittivity of 11.0 to 12.3 by axis.", "Spin–orbit coupling is left out, though it is strong in the 5d shell of Hf, so any level or spin that involves that shell is less sure.", "The remaining notes are on the crystal's structure and ground state.", "The gap in r²SCAN is typically 20 to 30% too narrow, by our tests."], "caution": "Some of these results are doubtful; see the notes after them.", "values": {"host_band_gap_eV": 5.05, "stable_charges": [1, -1, -3], "transition_levels": [{"charges": "+1/-1", "above_valence_band_eV": 2.94, "below_conduction_band_eV": 2.12}, {"charges": "-1/-3", "above_valence_band_eV": 3.84, "below_conduction_band_eV": 1.22}], "formation_energy_with_fermi_level_at_valence_band_top_eV": {"+2": -0.13, "+1": -0.48, "0": 2.77, "-1": 5.39, "-2": 9.36, "-3": 13.06}, "formation_energy_with_fermi_level_in_mid_gap_eV": 2.05, "growth_for_these_energies": {"favours_the_defect": "most", "chemical_potentials_from_elements_at_0_K_eV": {"Hf": -8.96, "La": -8.81}, "in_equilibrium_with": ["elemental Se", "solid HfO₂ from the Materials Project", "solid Hf(SeO₃)₂ (structure by analogy)"]}, "capture_of_a_carrier": {"charge_before": -1, "captures": "hole", "zero_phonon_line_eV": 2.62, "relaxation_energy_eV": 0.99, "mean_phonon_energy_meV": 54, "huang_rhys_factor": null, "classical_barrier_to_nonradiative_capture_eV": 0.67, "emission_peak_if_radiative_eV": 1.63, "emission_width_at_300_K_eV": 0.62}}, "structure": {"cell": {"a": 8.476, "b": 14.327, "c": 7.1}, "sites": [["La", "8d", 0.1987, 0.0639, 0.1813], ["Se", "4c", 0.4572, 0.25, 0.408], ["Se", "8d", 0.0478, 0.1245, 0.68], ["O", "4c", 0.1565, 0.25, 0.0682], ["O", "8d", 0.0572, 0.6557, 0.7618], ["O", "8d", 0.0745, 0.0403, 0.8508], ["O", "8d", 0.1149, 0.575, 0.413], ["O", "8d", 0.2004, 0.0974, 0.534]], "relaxed_in": "r²SCAN", "starting_structure": "a measured one from the Crystallography Open Database"}, "ground_state": {"method": "r²SCAN", "program": "our DFT code", "energy_above_hull_meV_per_atom": 0, "magnetic_order": "none"}, "notes_on_the_results": {"notes": ["Aligned by the mean electrostatic potential, HSE06's valence-band top lies 0.59 eV below r²SCAN's, and its conduction-band bottom 0.42 eV above r²SCAN's, whose gap is 4.04 eV with the supercell's settings. Unless it is said below, a deep level stays put while those edges move, so its depth changes by that edge's shift.", "The level (+1/−1) takes more than one electron at once (negative U), and there the charge 0 lies 0.31 eV higher. The level (−1/−3) takes more than one electron at once (negative U), and there the charge −2 lies 0.13 eV higher.", "At a charge of +1, it has 8 O at 2.12 to 2.37 Å, where La had 10 O at 2.48 to 2.81 Å (of which 2 O are now 3.65 Å away), and lies 0.4 Å off the site, and 3 O atoms have moved 0.8 Å off their sites. At a charge of −1, it has 7 O at 1.93 to 2.34 Å, where La had 10 O at 2.48 to 2.81 Å (of which 3 O are now 3.36 to 3.79 Å away), and lies 0.5 Å off the site, and 3 O atoms have moved 1.2 to 1.4 Å off their sites. At a charge of −3, it has 6 O at 1.91 to 2.42 Å, where La had 10 O at 2.48 to 2.81 Å (of which 4 O are now 3.29 to 4.09 Å away), and lies 0.9 Å off the site, and one O atom has moved 1.2 Å towards the defect's site.", "At a charge of −1 the defect can capture a hole from the valence-band top, which frees 2.62 eV. The atoms then move, by 5.4 amu^½ Å in mass-weighted distance, and give 0.99 eV to phonons, so the emission peaks at 1.63 eV. Of that relaxation, 0.26 eV is the correction for the cell's size, mostly for the ions' polarisation beyond it. The motion and its forces are only those within the cell. By the forces that set off that motion, the phonons' mean energy is 54 meV, and so the Huang–Rhys factor is 18. That makes the band 0.54 eV wide at half its height in the cold, and 0.62 eV at 300 K. The two states' parabolas cross 0.67 eV up, which is the classical barrier to capture without light. Any error in HSE06's gap passes into these energies. This capture is at the level (0/−1), 2.62 eV above the valence-band top and 2.43 eV below the conduction-band bottom. That isn't among the levels above, since the state at a charge of 0 misses being stable by 0.31 eV where it comes nearest. In that state, with one unpaired electron and 68% of the atoms' spin on one Se and one O, it has 7 O at 1.97 to 2.29 Å, where La had 10 O at 2.48 to 2.81 Å (of which 3 O are now 3.32 to 3.68 Å away), and lies 0.5 Å off the site, and 3 O atoms have moved 1.1 Å off their sites. Stiff modes rule the phonons' mean energy, and far softer ones the atoms' motion, so that Huang–Rhys factor can't be trusted. This isn't the light of a transition within Hf's own d or f shells, which wasn't calculated. The hole is taken from its band's edge, though by this method it first traps itself in this crystal, by 0.65 eV, which would lower the zero-phonon line by as much. In our tests in GaN, this method's emission peaks were 0.15 to 0.9 eV too low.", "At a charge of 0 and −3 at least one starting structure didn't settle, or rearranged the whole cell, and is left out. Where Hf has a partly filled d or f shell, its levels are less sure, since r²SCAN misplaces such a shell. Much of the conduction-band bottom lies on La, whose 4f levels r²SCAN misplaces, so the defect's levels are less sure than usual.", "O₂ is taken as no richer than at 1000 K and 1 bar, and all else is at 0 K. With the Fermi level less than 0.48 eV above the valence-band top, or less than 0.70 eV below the conduction-band bottom, its energy is below zero, so it would form until it had pushed the Fermi level back.", "At a charge of +2, where it isn't stable, the last carriers may be the band's own, which only so small a cell holds near the defect. By this method, the last electron at a charge of −3 is bound hardly more deeply, if at all, than one that traps itself in the perfect crystal, which gains 1.40 eV with its self-interaction avoided. So it may belong or pass to the host, and that charge may not be stable. Each charge's spin was chosen at a k-point that splits degenerate levels, and in PBEsol unless another came close there, so a higher one may be the true one. Only the nearest neighbours are listed, so longer bonds may be left out. HSE06 often makes so wide a gap too narrow, by a few tenths of an eV or, in the widest, by over 2 eV, so levels may lie further from one edge or both than is given, and one just inside the true gap may be missed. The edges' error also passes into the formation energies of charged states, and of those with a shallow or localised carrier.", "The remaining notes are on the crystal's structure and ground state.", "Learned potentials relaxed some other structures of this formula and put them higher, and DFT didn't calculate them, so one may still be lower."], "on_the_method": {"known_error": "Twenty donors' levels were 0.15 eV from measured ones on average, but the seven deeper than 0.1 eV were 0.4 off and the worst 1.4; formation energies were 0.5 eV off for Schottky and Frenkel pairs, nearly all in halides, and a like calculation of neutral oxygen vacancies was 0.8 eV off."}}, "run_times": {"this_property": ["Our DFT code, r²SCAN single point (56 atoms, 12 k-points): 23 s on 4 vCPUs (AMD EPYC).", "Our DFT code, HSE06 single point with band energies (56 atoms, 8 k-points, bands at 1 k-point): 6.2 min on 32 vCPUs (AMD EPYC).", "Our DFT code, r²SCAN single point with band energies (56 atoms, 24 k-points, bands at 4 k-points): 18 s on 16 vCPUs (AMD EPYC).", "Our DFT code, r²SCAN DFPT Γ-point phonons, permittivity and Born charges with their ground state (56 atoms, 12 k-points, further k-points of its own for the field's response): 3.9 min on 16 vCPUs (AMD EPYC).", "pydefect, finite-size charge corrections, 26 runs: 2 to 4 s each on 4 vCPUs, summing to 57 s.", "Its runs, timed or not, include those on the perfect crystal, and any on an element, but not those behind its hull of competing phases."]}}